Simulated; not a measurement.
{"formula": "Li2DyErS4", "space_group": "P2/m", "property": "band gap", "method": {"name": "HSE06, without phonons or spin–orbit coupling", "program": "our DFT code", "known_error": "In our tests on six semiconductors with 4f electrons in the core, HSE06's gap was narrower than the measured one, mostly an edge of absorption, by 0.35 eV on average and by up to 0.6."}, "notes": ["HSE06's band edges were sought on its k-mesh, at points where the ground state's bands lie at or near their edges, and where its own levels pointed to a narrower gap. So a place that symmetry doesn't fix is usually taken from those bands, and is only rough.", "Real 4f levels can lie within the gap, and absorb light below it.", "Coordinates of k are in the reciprocal axes of the conventional cell.", "The remaining notes are on the crystal's structure and ground state.", "Dy and Er are calculated as trivalent, with their 4f electrons held in the core, so those moments and levels are left out. Their PAW files are pslibrary's, regenerated with an added f projector that was set by agreement with VASP."], "structure": {"cell": {"a": 6.558, "b": 3.884, "c": 6.727, "beta": 109.99}, "sites": [["Li", "1a", 0, 0, 0], ["Li", "1f", 0, 0.5, 0.5], ["Dy", "1e", 0.5, 0.5, 0], ["Er", "1g", 0.5, 0, 0.5], ["S", "2m", 0.2509, 0, 0.7482], ["S", "2n", 0.2519, 0.5, 0.2527]], "relaxed_in": "r²SCAN", "starting_structure": "a calculated one from the Alexandria database"}, "values": {"band_gap_eV": 2.87, "gap_type": "indirect, but nearly direct", "valence_top_at": "near k = (0, 0.05, 0)", "conduction_bottom_at": "zone-boundary point k = (0.5, 0.5, −0.5)", "least_direct_gap_eV": 2.89, "least_direct_gap_at": "Γ"}, "ground_state": {"method": "r²SCAN", "program": "our DFT code", "energy_above_hull_meV_per_atom": 0, "band_gap_eV": 2.36, "magnetic_order_without_4f_moments": "none"}, "run_times": {"this_property": ["Our DFT code, HSE06 single point with band energies (8 atoms, 54 k-points, bands at 3 k-points): 83 s on 16 vCPUs (Intel Xeon)."]}}